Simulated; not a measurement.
{"formula": "Ca(BF4)2", "space_group": "R-3", "property": "relaxed structure and formation energy", "method": {"name": "r²SCAN+rVV10", "program": "dft", "known_error": "On layered crystals in our tests, it missed measured formation enthalpies by 0.08 eV per atom and volumes by 1.9% on average; but in 131 F-rich crystals, r²SCAN+rVV10, mostly without a U, made every volume smaller than the measured one, by 6% on average. Its competing phases and elements may have used any of our builds. Put on one zero, their energies agreed within 0.13 meV per atom in nine of ten, but about one magnetic run in fifty ended in another state."}, "notes": ["The hull is built from a list of measured and predicted phases of these elements, in the same method. Most of those were relaxed by a learned potential and then loosely by DFT, which in a few left the potential's cell as it was.", "A label such as F1 counts that element's sites, in the structure's order.", "The formation energy is relative to fcc Ca, α-rhombohedral B and F₂ molecules.", "The gap of a halide in r²SCAN+rVV10 is typically 25 to 35% too narrow, by our tests."], "structure": {"cell": {"a": 6.226, "c": 10.887}, "sites": [["Ca", "3a", 0, 0, 0], ["B", "6c", 0, 0, 0.3424], ["F", "6c", 0, 0, 0.2122], ["F", "18f", 0.0742, 0.2388, 0.6151]], "relaxed_in": "r²SCAN+rVV10", "before_relaxation": {"source": "a calculated one from the Alexandria database", "space_group": "P-1", "cell": {"a": 4.911, "b": 5.277, "c": 5.792, "alpha": 65.64, "beta": 80.03, "gamma": 87.22}, "sites": [["Ca", "1a", 0, 0, 0], ["B", "2i", 0.3468, 0.3372, 0.3244], ["F", "2i", 0.2308, 0.1783, 0.2136], ["F", "2i", 0.2374, 0.6099, 0.2306], ["F", "2i", 0.2637, 0.2085, 0.5961], ["F", "2i", 0.368, 0.651, 0.7378]]}}, "values": {"formation_energy_eV_per_atom": -3.467, "energy_above_hull_meV_per_atom": 22, "cohesive_energy_eV_per_atom": 5.46, "band_gap_eV": 9.4, "gap_is_direct": true, "least_direct_gap_eV": 9.4, "density_g_per_cm3": 2.91, "volume_Å3_per_atom": 11.07, "magnetic_order": "none", "dimensions_of_bonding": 3, "is_polar": false, "nearest_neighbours_Å": {"B–F": 1.4, "Ca–F": 2.31}, "neighbours": {"Ca": "8 F (2 at 2.31 and 6 at 2.39 Å) [CaF₈ cube]", "B": "4 F (3 at 1.40 and 1 at 1.42 Å)", "F1": "1 B at 1.42 Å and 1 Ca at 2.31 Å", "F2": "1 B at 1.40 Å and 1 Ca at 2.39 Å"}, "lowest_mixture_of_other_formulas": [{"formula": "BF3", "space_group": "P2_1/c", "share_of_atoms": 0.727, "formation_energy_eV_per_atom": -3.015, "structure_is_from": "the Materials Project"}, {"formula": "CaF2", "space_group": "Fm-3m", "share_of_atoms": 0.273, "formation_energy_eV_per_atom": -4.289, "structure_is_from": "the Materials Project"}], "energy_above_that_mixture_meV_per_atom": -105}, "measured": ["Measured on CaB2F8 (Pbca): volume 12.56 Å³/atom (diffraction)."], "notes_on_the_results": {"notes": ["DFT reaches this structure both by itself and after a learned potential has taken the relaxation's first steps. No distortion of lower symmetry was looked for, except any that an order of spins or orbitals brings, so the crystal may be unstable against one.", "The crystal's relaxation began in space group P-1 with 11 atoms in the primitive cell, and ended within 0.03 Å of the higher symmetry of space group R-3.", "Through its 8 F, Ca shares corners with 8 B. Through its 4 F, B shares corners with 4 Ca.", "The crystal's strongest bonds, judged by their lengths, formed layers before its relaxation, and now form a three-dimensional network. A bond that joins them, Ca–F, has shortened from 3.16 to 2.39 Å.", "The crystal lies 22 meV per atom above another structure of this formula, in space group Pbca. That structure has a formation energy of −3.489 eV per atom and 11.9 Å³ per atom, and is listed with 88 atoms in its primitive cell. On its own mesh of k-points, that structure's gap is 9.4 eV in r²SCAN+rVV10. The Materials Project or the COD lists a sample in that space group.", "No moments survive from a start with parallel spins.", "The band gap is direct, at Γ."]}, "run_times": {"relaxation_and_ground_state": ["The learned potential PET-MAD, first guess at the structure, which DFT may not use (11 atoms): 13 s on 4 vCPUs (Intel Xeon).", "r²SCAN+rVV10 single point, 2 runs (11 atoms, 80 k-points, spin-polarised): 4 to 5 s each on 16 vCPUs.", "r²SCAN+rVV10 relaxation, 4 runs (11 atoms): from 4 s (60 k-points, 2 steps) to 7 s (48 k-points, 9 steps) on 16 vCPUs (AMD EPYC), summing to 23 s.", "r²SCAN+rVV10 single point with band energies (11 atoms, 80 k-points, bands at 294 k-points): 8 s on 16 vCPUs (Intel Xeon).", "r²SCAN+rVV10 single point with band energies (11 atoms, 80 k-points, bands at 7 k-points): 9 s on 4 vCPUs (Intel Xeon).", "Together these used 12 vCPU-minutes."]}}